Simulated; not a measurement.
{"formula": "YMn2Se4", "space_group": "Cmcm", "property": "relaxed structure and formation energy", "method": {"name": "r²SCAN", "program": "dft", "known_error": "On magnetic metals in our tests, it missed measured formation enthalpies by 0.08 eV per atom and volumes by 2% on average. Its competing phases and elements may have used any of our builds. Put on one zero, their energies agreed within 0.13 meV per atom in nine of ten, but about one magnetic run in fifty ended in another state."}, "notes": ["A learned potential took the relaxation's first steps, and DFT finished it. No distortion of lower symmetry was looked for, except any that an order of spins or orbitals brings, so the crystal may be unstable against one.", "The hull is built from a list of measured and predicted phases of these elements, in the same method. Most of those were relaxed by a learned potential and then loosely by DFT, which in a few left the potential's cell as it was.", "In our tests the cohesive energies of 22 transition metals missed by 0.4 eV per atom on average, and a compound carries its elements' errors in proportion.", "The states at the Fermi level are averaged over about 0.1 eV.", "A label such as Se1 counts that element's sites, in the structure's order.", "Our list of phases has no other structure of this formula, so none was compared.", "Without a U, r²SCAN can turn an insulating sulfide or selenide with moments into a metal, as r²SCAN did GaV₄S₈ in our tests, though most such metals had no gap in HSE06 either.", "r²SCAN can give a metal moments that are too large, or that the real one lacks, and can choose the wrong order."], "structure": {"cell": {"a": 3.865, "b": 12.644, "c": 12.604}, "sites": [["Y", "4c", 0, 0.1122, 0.25], ["Mn", "8f", 0, 0.3674, 0.066], ["Se", "4a", 0, 0, 0], ["Se", "4c", 0, 0.4483, 0.25], ["Se", "8f", 0, 0.2769, 0.6148]], "relaxed_in": "r²SCAN", "before_relaxation": {"source": "a calculated one from the Alexandria database", "space_group": "Cmcm", "cell": {"a": 3.861, "b": 12.579, "c": 12.683}, "sites": [["Y", "4c", 0, 0.1147, 0.25], ["Mn", "8f", 0, 0.3681, 0.0669], ["Se", "4a", 0, 0, 0], ["Se", "4c", 0, 0.448, 0.25], ["Se", "8f", 0, 0.2759, 0.613]]}}, "values": {"formation_energy_eV_per_atom": -1.299, "energy_above_hull_meV_per_atom": 34, "cohesive_energy_eV_per_atom": 4.25, "band_gap_eV": 0.0, "states_at_fermi_level_per_eV_per_atom": 0.29, "unenhanced_sommerfeld_coefficient_mJ_per_K2_per_mol_of_atoms": 0.68, "density_g_per_cm3": 5.55, "volume_Å3_per_atom": 22.0, "magnetic_order": "ferromagnetic", "kind_of_order_is_decided_in_this_method": true, "net_moment_μB_per_formula_unit": 9.0, "dimensions_of_bonding": 3, "is_polar": false, "nearest_neighbours_Å": {"Mn–Se": 2.54, "Y–Se": 2.83}, "neighbours": {"Y": "8 Se (2 at 2.83, 4 at 2.93 and 2 at 3.46 Å)", "Mn": "6 Se at 2.54 to 2.73 Å [MnSe₆ octahedron, angles 84 to 94°]", "Se1": "4 Mn at 2.69 Å and 2 Y at 3.46 Å", "Se2": "2 Mn at 2.54 Å (132° apart) and 2 Y at 2.83 Å", "Se3": "3 Mn (1 at 2.55 and 2 at 2.73 Å) and 2 Y at 2.93 Å"}, "shortest_distances_of_other_pairs_Å": {"Mn–Mn": 3.74, "Y–Y": 3.86, "Y–Mn": 3.97}, "lowest_mixture_of_other_formulas": [{"formula": "MnSe", "space_group": "F-43m", "share_of_atoms": 0.429, "formation_energy_eV_per_atom": -0.94, "structure_is_from": "the Materials Project"}, {"formula": "Y2Se3", "space_group": "Fddd", "share_of_atoms": 0.357, "formation_energy_eV_per_atom": -2.198, "structure_is_from": "the Materials Project"}, {"formula": "MnSe2", "space_group": "P-3m1", "share_of_atoms": 0.214, "formation_energy_eV_per_atom": -0.675, "structure_is_by_analogy": true}], "energy_above_that_mixture_meV_per_atom": 34}, "notes_on_the_results": {"notes": ["Through its 8 Se, Y shares faces with 2 Y, edges with 10 Mn, and corners with 2 Y and 4 Mn. Through its 6 Se, Mn shares edges with 5 Y and 5 Mn, and corners with 2 Y and 3 Mn (Mn–Se–Mn 132 to 180°).", "The formation energy is relative to hcp Y (ferromagnetic in r²SCAN, unlike the real metal; the moments lower that metal by about 40 meV per Y atom), antiferromagnetic δ-Mn (lower in r²SCAN than its usual form) and trigonal Se.", "The MnSe in the mixture lies 40 meV per atom below its usual form, which is in space group Fm-3m (COD 1541251).", "The MnSe₂ in the mixture lies 46 meV per atom below a measured form, which is in space group Pa-3 (COD 1010097).", "Its electrons could fill whole bands, but these overlap the next by at least 0.79 eV."]}, "run_times": {"relaxation_and_ground_state": ["The learned potential PET-OMat, first guess at the structure, which DFT may not use (14 atoms): 9 s on 4 vCPUs (AMD EPYC).", "r²SCAN single point (14 atoms, 40 k-points, spin-polarised): 18 s on 4 vCPUs (AMD EPYC).", "r²SCAN single point, 16 runs (spin-polarised): from 10 s (14 atoms, 180 k-points, light settings) to 36 s (28 atoms, 162 k-points) on 16 vCPUs (AMD EPYC), summing to 5.4 min.", "r²SCAN relaxation, 3 runs (spin-polarised): from 24 s (14 atoms, 180 k-points, 6 steps) to 54 s (28 atoms, 162 k-points, 4 steps) on 16 vCPUs (AMD EPYC), summing to 2.0 min.", "r²SCAN single point with band energies, 3 runs (14 atoms, 324 k-points, spin-polarised): from 23 s (bands at 15 k-points) to 43 s (bands at 147 k-points) on 16 vCPUs (AMD EPYC), summing to 91 s.", "Together these used 2.4 vCPU-hours."]}}